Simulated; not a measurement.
{"formula": "Ni5Ga2Al", "space_group": "Cmmm", "property": "plasma frequency and Fermi velocity", "method": {"name": "r²SCAN", "program": "The DFT code and BoltzTraP2 26.3.1", "known_error": "In our tests on 28 metals, its plasma frequencies missed the measured ones by 13% in the median and were mostly too high, most of all in the magnets Fe and FeSn, at 1.7 and 2.6 times the measured."}, "notes": ["BoltzTraP2 interpolated the bands from 2477 irreducible k-points. The sums over the Fermi surface are at 300 K, without spin–orbit coupling. The plasma frequency is Drude's, unscreened. All electrons are taken to have one mean free path λ, which isn't calculated. Correlations that make electrons heavier are left out."], "structure": {"cell": {"a": 6.674, "b": 7.4, "c": 3.705}, "sites": [["Ni", "2a", 0, 0, 0], ["Ni", "4e", 0.25, 0.25, 0], ["Ni", "4h", 0.2742, 0, 0.5], ["Ga", "4j", 0, 0.2222, 0.5], ["Al", "2b", 0.5, 0, 0]], "relaxed_in": "r²SCAN", "starting_structure": "a calculated one from the Open Quantum Materials Database"}, "values": {"plasma_frequency_eV": 4.23, "rms_fermi_velocity_1e5_m_per_s": 4.21, "resistivity_times_mean_free_path_1e-16_ohm_m2": 12.6, "lowest_plasma_frequency_eV": 3.41, "highest_plasma_frequency_eV": 4.8, "resistivity_times_mean_free_path_along_best_axis_1e-16_ohm_m2": 10.3, "resistivity_times_mean_free_path_along_worst_axis_1e-16_ohm_m2": 19.3}, "ground_state": {"method": "r²SCAN", "program": "dft", "energy_above_hull_meV_per_atom": 13, "magnetic_order": "none"}, "notes_on_the_results": {"notes": ["The plasma frequency is 4.80 eV along a, 4.37 along c and 3.41 along b, with a root mean square of 4.23. On their own k-mesh, these sums have 0.44 states per eV and atom at the Fermi level.", "The resistivity times λ is 10.3 × 10⁻¹⁶ Ω m² along a, 11.3 along c and 19.3 along b, with a harmonic mean of 12.6."]}, "run_times": {"this_property": ["r²SCAN single point with band energies (8 atoms, 512 k-points, bands at 144 k-points): 20 s on 4 vCPUs (AMD EPYC).", "r²SCAN single point with band energies, 7 runs (8 atoms, 512 k-points): from 7 s (bands at 320 k-points) to 17 s (bands at 1,239 k-points) on 16 vCPUs (AMD EPYC), summing to 87 s.", "BoltzTraP2, band interpolation and Boltzmann transport, 4 runs (8 atoms, 6 bands): from 11 s (144 irreducible k-points) to 55 s (2,477 irreducible k-points) on 4 vCPUs (AMD EPYC), summing to 91 s.", "Together these used 31 vCPU-minutes."]}}